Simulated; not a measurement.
{"material": "amorphous SiO₂/largely crystalline HfO₂ with an oxide layer of 50% Ca and 50% La", "family": "dipole layers between amorphous silica and largely crystalline hafnia", "design": {"dopant": "Ca", "codopant": "La", "share": 50}, "added_cations_1e14_per_cm2": {"Ca": 3.63, "La": 3.63}, "method": "Learned potentials made this structure. NEP89 quenched the two films, and PET-MAD relaxed them, and then, with every mass set to 25 u, melted the middle of the stack at 5000 K, held it at 3200 K for 4.5 ps, cooled it to 1400 K in 9 ps and then to 100 K, and relaxed it. r²SCAN at 500 eV (PAW, Γ point, dipole correction) then relaxed it for up to 12 steps, towards 0.12 eV/Å. Atoms tagged 0 stayed where the potentials put them, and those tagged 2 moved as one body. The undoped stacks' and crystalline oxides' values were calculated beforehand in the DFT code, with the same PAW files. A threshold shift is the vacuum step of a blank, which is the same stack with a layer of HfO₂, less this stack's.", "check_against_measurements": "This method missed its check: for six elements, differences between mean shifts were 0.32 V off, where 0.25 was allowed and predicting no change gives 0.44. That supports a large change's direction, and not its size. The other quantities are unchecked. No measured shift was compared for Ca.", "limits": "There is no silicon channel, gate metal or fixed charge, and the layer was put at the interface by hand. The potentials have no explicit long-range electrostatics. PET-MAD's energies favour large dipoles more than r²SCAN's do, so it probably exaggerates differences between layers. The slab's free faces can set its gap. The melt's height is fixed by an assumed volume for each oxide, which the added thickness mostly repeats.", "note": "This is one small glass. Its step scatters from glass to glass by 0.6 to 1.2 V, depending on the layer, so only the mean of many is a prediction. A state's shares are as the DFT code divides it among the atoms, and another division would give other shares.", "zero_of_the_shifts": "The blank only adds HfO₂ to HfO₂, which should shift nothing, yet its vacuum step lies 0.26 ± 0.05 V from that of the stack with no layer, for an unknown cause. So the zero of these shifts is unsure by about that much, and those from the blank were mostly more negative than the measured ones.", "threshold_shift_of_all_cells_V": {"mean": -0.722, "standard_error": 0.076, "cells": 127, "mean_from_the_stack_with_no_layer": -0.454}, "r2SCAN": {"vacuum_step_hafnia_less_silica_eV": -1.697, "slab_gap_eV": 3.726, "highest_filled_state_shares": {"Si": 0.02, "O": 0.94, "Hf": 0.0, "Ca": 0.01, "La": 0.02}, "lowest_empty_state_shares": {"Si": 0.0, "O": 0.33, "Hf": 0.19, "Ca": 0.0, "La": 0.48}, "threshold_shift_V": 0.003, "largest_force_left_eV_per_angstrom": 0.846, "dopants": {"Ca": {"effective_coordination_number": 5.2, "oxygen_bond_angstrom": 2.357, "share_of_its_oxygens_on_Si": 0.8, "share_of_its_oxygens_on_Hf": 0.27}, "La": {"effective_coordination_number": 4.99, "oxygen_bond_angstrom": 2.435, "share_of_its_oxygens_on_Si": 0.38, "share_of_its_oxygens_on_Hf": 0.67}}, "Si_O_Si_bridges": 40, "oxygens_on_one_Si": 16, "O_O_bonds": 0}, "structure_from_the_learned_potentials": {"cell_angstrom": [10.5, 10.5, 29.0], "elements": "Si O O O O O Si O O O O O Si Si O Si O O O Si O O O Si O Si Si Si O O Si Si O Si Si Si O O O Si Si O Si O O Si O O O O O Si O Si O O O O Si O Si O Si O O O O O O O O O O O O O O O Hf Hf O O O O O Hf Hf Hf Hf O O O O O O O Hf O Hf Hf O Hf O Hf Hf O O O O O Hf O O O O O O Hf O O O Hf O O Hf Hf O Hf O O Hf O Hf Hf O Hf O O O O O O Hf Hf O O O Ca O La Ca O La La Ca O La O O O Ca O", "tags": "110111110011111110000100100001110110001000001000001010101010001011100111111222121221212111212211212222212221112112122112121111122212212211122211111111111111111111", "positions_angstrom": [[0.88, 3.438, 10.626], [5.922, 8.464, 15.983], [5.498, 1.942, 7.754], [8.606, 6.817, 18.081], [6.427, 0.959, 10.103], [3.577, 0.536, 12.474], [2.133, 6.159, 9.367], [2.111, 3.198, 11.614], [8.62, 5.064, 6.654], [3.021, 6.167, 7.96], [1.91, 9.976, 10.879], [8.412, 1.999, 11.537], [6.078, 9.863, 10.328], [7.044, 1.153, 11.633], [5.888, 6.428, 11.045], [9.504, 7.312, 12.836], [4.18, 5.232, 12.782], [2.45, 4.68, 5.751], [6.457, 4.384, 7.983], [3.416, 8.642, 6.215], [3.221, 0.674, 7.394], [8.003, 5.896, 9.32], [1.993, 8.897, 7.011], [6.089, 3.212, 6.931], [7.615, 4.537, 11.579], [8.752, 9.887, 7.276], [2.376, 6.126, 6.445], [6.188, 8.374, 7.766], [5.011, 3.895, 5.928], [3.617, 1.523, 9.849], [4.412, 6.502, 11.783], [3.302, 0.248, 10.877], [9.232, 0.253, 5.976], [7.47, 5.996, 10.87], [8.721, 3.498, 12.187], [0.744, 7.982, 7.537], [3.233, 3.182, 7.746], [9.786, 8.64, 7.448], [1.084, 7.4, 9.058], [7.53, 5.58, 7.77], [8.826, 3.444, 6.555], [0.48, 1.343, 7.594], [0.002, 1.269, 6.034], [3.533, 9.895, 5.184], [3.134, 6.398, 10.652], [3.462, 3.5, 6.147], [7.404, 2.807, 6.084], [4.726, 8.61, 7.148], [8.807, 0.345, 8.595], [3.287, 2.171, 5.24], [0.558, 7.127, 12.415], [3.953, 1.818, 8.295], [3.295, 7.68, 17.765], [2.821, 0.724, 5.787], [1.29, 4.771, 9.681], [9.991, 2.781, 5.627], [6.107, 1.631, 12.821], [9.069, 2.975, 8.097], [9.424, 9.463, 15.005], [6.768, 6.92, 7.348], [9.789, 1.638, 8.654], [0.836, 6.633, 6.607], [4.768, 1.923, 16.265], [7.237, 9.408, 7.102], [8.432, 7.088, 11.632], [0.175, 2.15, 9.924], [10.179, 4.029, 11.631], [3.229, 7.18, 5.534], [1.272, 0.677, 5.273], [4.491, 9.685, 10.455], [9.107, 6.303, 14.033], [6.461, 8.663, 9.337], [2.468, 10.169, 17.426], [5.999, 7.019, 18.867], [8.968, 1.756, 20.177], [10.031, 5.366, 23.766], [1.974, 5.372, 23.806], [7.542, 3.624, 21.998], [3.386, 0.152, 19.276], [0.826, 0.116, 23.386], [4.134, 7.879, 12.618], [10.069, 3.615, 21.809], [1.976, 8.865, 23.806], [5.473, 4.054, 18.843], [4.776, 5.378, 23.747], [1.412, 8.266, 16.83], [3.407, 8.87, 22.271], [3.395, 3.736, 18.908], [4.223, 9.222, 16.512], [4.547, 0.466, 15.517], [4.778, 1.877, 23.749], [0.558, 6.538, 16.458], [10.068, 7.118, 21.81], [4.817, 7.122, 21.789], [9.771, 0.712, 17.808], [3.64, 2.018, 17.522], [8.659, 5.373, 22.294], [2.11, 4.878, 14.734], [8.659, 1.874, 22.293], [0.827, 7.118, 23.388], [7.544, 7.125, 21.998], [6.067, 0.126, 23.381], [4.776, 8.875, 23.745], [1.14, 1.278, 17.341], [0.828, 3.617, 23.388], [2.288, 0.118, 21.988], [4.816, 3.621, 21.793], [2.845, 8.422, 15.293], [3.361, 8.872, 20.195], [0.43, 8.567, 18.679], [6.069, 3.624, 23.381], [0.499, 5.432, 19.368], [8.581, 5.364, 20.18], [7.216, 5.375, 23.81], [3.804, 1.949, 20.081], [2.291, 3.621, 21.991], [10.032, 8.874, 23.765], [8.971, 6.177, 15.983], [3.391, 5.413, 20.087], [1.978, 1.867, 23.805], [8.816, 8.286, 15.967], [6.069, 7.125, 23.378], [5.12, 10.034, 18.342], [1.399, 0.661, 19.472], [4.145, 7.157, 19.5], [9.924, 7.047, 19.619], [9.708, 4.39, 16.459], [3.408, 1.87, 22.274], [7.219, 1.877, 23.816], [7.541, 0.127, 21.999], [7.106, 5.309, 18.451], [7.216, 8.877, 23.811], [3.407, 5.373, 22.273], [10.06, 10.488, 19.681], [2.288, 7.12, 21.986], [8.659, 8.876, 22.292], [8.775, 8.92, 20.1], [6.26, 1.888, 17.003], [8.183, 3.516, 18.5], [4.815, 0.124, 21.792], [10.036, 1.867, 23.762], [10.067, 0.114, 21.806], [1.254, 4.43, 16.376], [9.912, 3.741, 19.597], [1.141, 3.085, 18.474], [8.497, 0.25, 15.124], [6.944, 9.906, 11.77], [4.25, 5.299, 15.2], [4.639, 3.097, 15.181], [8.412, 2.483, 15.762], [1.699, 5.192, 12.65], [0.916, 2.456, 15.839], [1.956, 8.953, 12.904], [6.487, 2.052, 19.319], [4.105, 2.789, 12.843], [3.07, 4.761, 17.288], [7.313, 8.857, 17.68], [7.12, 5.389, 16.484], [8.671, 3.381, 13.773], [9.542, 8.867, 13.464], [5.391, 9.976, 13.505], [0.463, 9.654, 15.583]]}, "structure_after_r2SCAN": {"cell_angstrom": [10.5, 10.5, 29.0], "elements": "Si O O O O O Si O O O O O Si Si O Si O O O Si O O O Si O Si Si Si O O Si Si O Si Si Si O O O Si Si O Si O O Si O O O O O Si O Si O O O O Si O Si O Si O O O O O O O O O O O O O O O Hf Hf O O O O O Hf Hf Hf Hf O O O O O O O Hf O Hf Hf O Hf O Hf Hf O O O O O Hf O O O O O O Hf O O O Hf O O Hf Hf O Hf O O Hf O Hf Hf O Hf O O O O O O Hf Hf O O O Ca O La Ca O La La Ca O La O O O Ca O", "tags": "110111110011111110000100100001110110001000001000001010101010001011100111111222121221212111212211212222212221112112122112121111122212212211122211111111111111111111", "positions_angstrom": [[0.744, 3.44, 10.615], [5.191, 8.359, 15.475], [5.498, 1.942, 7.754], [7.803, 6.73, 17.616], [6.444, 1.016, 10.102], [3.496, 0.451, 12.298], [2.047, 6.116, 9.317], [1.985, 3.211, 11.573], [8.62, 5.064, 6.654], [3.021, 6.167, 7.96], [1.884, 10.057, 10.489], [8.346, 2.013, 11.704], [6.072, 9.908, 10.276], [6.961, 1.18, 11.674], [5.685, 6.299, 10.887], [9.224, 7.322, 12.655], [3.998, 5.239, 12.757], [2.45, 4.68, 5.751], [6.457, 4.384, 7.983], [3.416, 8.642, 6.215], [3.221, 0.674, 7.394], [7.981, 5.859, 9.312], [1.993, 8.897, 7.011], [6.089, 3.212, 6.931], [7.482, 4.54, 11.555], [8.752, 9.887, 7.276], [2.376, 6.126, 6.445], [6.188, 8.374, 7.766], [5.011, 3.895, 5.928], [3.653, 1.645, 9.86], [4.282, 6.465, 11.729], [3.29, 0.271, 10.696], [9.232, 0.253, 5.976], [7.292, 5.962, 10.788], [8.594, 3.564, 12.245], [0.744, 7.982, 7.537], [3.233, 3.182, 7.746], [9.786, 8.64, 7.448], [1.035, 7.382, 9.049], [7.53, 5.58, 7.77], [8.826, 3.444, 6.555], [0.48, 1.343, 7.594], [0.002, 1.269, 6.034], [3.533, 9.895, 5.184], [2.955, 6.387, 10.656], [3.462, 3.5, 6.147], [7.404, 2.807, 6.084], [4.726, 8.61, 7.148], [8.807, 0.345, 8.595], [3.287, 2.171, 5.24], [0.252, 7.13, 12.179], [3.953, 1.818, 8.295], [2.463, 7.491, 17.268], [2.821, 0.724, 5.787], [1.164, 4.75, 9.632], [9.991, 2.781, 5.627], [5.994, 1.701, 12.83], [9.069, 2.975, 8.097], [8.751, 9.398, 14.734], [6.768, 6.92, 7.348], [9.789, 1.638, 8.654], [0.836, 6.633, 6.607], [4.178, 1.681, 16.013], [7.237, 9.408, 7.102], [8.107, 7.172, 11.5], [0.083, 2.114, 9.971], [10.052, 4.038, 11.636], [3.229, 7.18, 5.534], [1.272, 0.677, 5.273], [4.479, 9.75, 10.211], [8.808, 6.255, 13.791], [6.499, 8.678, 9.336], [1.764, 10.025, 16.946], [5.182, 6.896, 18.326], [8.18, 1.703, 19.701], [9.218, 5.273, 23.265], [1.161, 5.279, 23.304], [6.729, 3.531, 21.496], [2.597, 0.031, 18.777], [0.013, 0.023, 22.885], [4.031, 7.894, 12.466], [9.255, 3.522, 21.308], [1.162, 8.772, 23.304], [4.678, 3.976, 18.448], [3.962, 5.285, 23.246], [0.638, 8.106, 16.435], [2.593, 8.778, 21.77], [2.553, 3.582, 18.6], [3.45, 9.036, 16.044], [3.858, 0.314, 15.16], [3.964, 1.784, 23.248], [-0.079, 6.311, 16.092], [9.255, 7.025, 21.308], [4.004, 7.03, 21.288], [8.864, 0.767, 17.359], [3.069, 1.831, 17.237], [7.846, 5.28, 21.792], [1.65, 4.724, 14.504], [7.845, 1.781, 21.792], [0.013, 7.025, 22.887], [6.731, 7.032, 21.497], [5.254, 0.033, 22.88], [3.962, 8.782, 23.244], [0.284, 0.975, 16.771], [0.014, 3.524, 22.887], [1.475, 0.025, 21.486], [4.003, 3.528, 21.292], [1.972, 8.359, 14.84], [2.518, 8.752, 19.7], [-0.37, 8.465, 18.212], [5.255, 3.532, 22.879], [-0.267, 5.387, 18.985], [7.757, 5.261, 19.64], [6.402, 5.282, 23.309], [2.952, 1.805, 19.674], [1.477, 3.528, 21.49], [9.218, 8.781, 23.264], [8.365, 5.972, 15.675], [2.593, 5.34, 19.632], [1.164, 1.774, 23.304], [8.256, 8.108, 15.611], [5.255, 7.032, 22.876], [4.285, 9.702, 17.89], [0.575, 0.499, 18.89], [3.36, 7.06, 19.025], [9.12, 6.962, 19.16], [9.058, 4.25, 16.752], [2.594, 1.777, 21.772], [6.405, 1.784, 23.314], [6.727, 0.034, 21.498], [6.306, 5.181, 18.016], [6.402, 8.784, 23.31], [2.593, 5.28, 21.772], [9.21, 10.466, 19.213], [1.474, 7.028, 21.485], [7.845, 8.783, 21.791], [7.952, 8.861, 19.598], [5.636, 1.445, 16.765], [7.197, 3.325, 18.051], [4.002, 0.031, 21.291], [9.222, 1.774, 23.261], [9.253, 0.021, 21.305], [0.654, 4.268, 16.07], [9.136, 3.694, 18.794], [0.52, 2.989, 18.076], [7.594, 0.003, 14.79], [6.832, 9.944, 11.771], [3.824, 5.11, 15.115], [4.268, 2.922, 15.005], [7.577, 2.399, 15.573], [1.533, 5.27, 12.481], [0.196, 2.36, 15.46], [1.804, 8.868, 12.415], [5.633, 1.998, 19.073], [3.912, 2.714, 12.678], [2.425, 4.589, 16.95], [6.546, 8.795, 17.226], [6.468, 5.154, 16.005], [8.462, 3.568, 13.848], [9.199, 8.864, 13.264], [5.342, 9.891, 13.529], [-0.337, 9.832, 15.497]]}, "run_times": ["melt and quench of 2 cells with the learned potential PET-MAD, 64 runs (162 atoms): 2,109 to 5,651 s each on 4 vCPUs (AMD EPYC, Intel Xeon).", "r²SCAN relaxation, 128 runs (162 atoms): 99 to 1,797 s each on 16 vCPUs (AMD EPYC, Intel Xeon).", "HSE06 single point, 4 runs (162 atoms): 420 to 709 s each on 16 vCPUs (AMD EPYC)."]}